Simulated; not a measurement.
{"formula": "PaOBr2", "space_group": "R3m", "property": "optical response and colour of a metal", "method": {"name": "r²SCAN+rVV10", "program": "dft", "known_error": "In our tests on 21 metals, its reflectance near 633 nm missed the measured one by 4 percentage points in the median, but by 19 to 28 in copper, TiN and AuAl₂, and in an earlier test by 38 in VN."}, "notes": ["The spectrum is that of independent particles, without local fields or spin–orbit coupling. The free electrons' damping isn't calculated, but taken as 0.1 eV. The transitions between bands are smeared by 0.1 eV, and their lifetimes, which would smooth peaks and dips, are left out.", "A reflectance is a flat surface's at normal incidence, and the colour is that of its mirror reflection in daylight. They and ε are means over polarisations. The film is free-standing and has that mean ε, and the sunlight is AM1.5G. The sphere is far smaller than the wavelength, and a value for a range is a mean over photon energy.", "These are the figures of the magnetic order that is given, and can change much with that order. The plasma energy and colour can be far off if the moments are false. Correlation, which makes the electrons of a narrow f band heavier, is left out, so the real plasma energies are probably lower. Local fields would change ε most for light polarised perpendicular to its layers. r²SCAN+rVV10 misplaces the f levels of Pa, so the transitions from or to them are unreliable.", "The remaining notes are on the crystal's structure and ground state.", "Few compounds of Pa have been made, so a missing competing phase is likelier than usual.", "A partly filled 5f shell has several states in r²SCAN, and a calculation can end in one that is up to 0.1 eV per atom above the lowest, with another gap and another ranking of the magnetic orders.", "r²SCAN+rVV10 can give a metal moments that are too large, or that the real one lacks, and can choose the wrong order."], "caution": "Some of these results are doubtful; see the notes after them.", "values": {"unscreened_plasma_energy_of_free_electrons_eV": null, "polarisation_of_plasmon_and_onset": "none, as they are those of the mean ε", "lowest_plasmon_eV": null, "interband_onset_eV": null, "reflectance_percent": {"450 nm": 17, "550 nm": 13, "633 nm": 10, "650 nm": 9}, "permittivity_at_633_nm": {"ε1": 3.8, "ε2": 0.04}, "interband_ε2": {"0.5 eV": 7.8, "0.75 eV": 17, "1 eV": 6.4, "1.25 eV": 0.79, "1.5 eV": 0.31, "2 eV": 0.02, "3 eV": 0.52, "5 eV": 3.2}, "colour_CIELAB": {"L*": 43, "a*": -2, "b*": -9, "C*": 9}, "sunlight_absorbed_by_an_opaque_piece_percent": 77, "daylight_through_a_10_nm_film_percent": 96, "width_of_hyperbolic_range_eV": 0.22, "absorption_of_a_small_sphere_in_water_um2_per_um3": {"400 to 700 nm": 0.73, "700 to 1350 nm": 10}, "mean_interband_ε2_from_800_to_2500_nm": 6.7}, "structure": {"cell": {"a": 3.834, "c": 22.302}, "sites": [["Pa", "3a", 0, 0, 0], ["O", "3a", 0, 0, 0.3333], ["Br", "3a", 0, 0, 0.5703], ["Br", "3a", 0, 0, 0.763]], "relaxed_in": "r²SCAN+rVV10", "starting_structure": "a calculated one from the Alexandria database"}, "ground_state": {"method": "r²SCAN+rVV10", "program": "dft", "energy_above_hull_meV_per_atom": 0, "magnetic_order": "ferromagnetic", "kind_of_order_is_decided_in_this_method": false}, "notes_on_the_results": {"notes": ["In this method it is a semimetal, whose few free carriers depend on how the Fermi level is smeared. Their plasma energy comes out about 0.3 eV (0.3 across c and 0.0 along c), which is too rough to count as a value, and the plasmon gets none either.", "Up to 8 eV, the mean ε₂ of the transitions between bands has local peaks of 17 at 0.8 eV, 1.1 at 1.6 eV, 4.0 at 4.2 eV and 7.5 at 7.2 eV. It is already over 1 at 0.3 eV, the lowest energy that is looked at, so no onset is given. But it falls under 1 higher up. Counting only energies below 5 eV, it stays there longest from 1.71 eV, and that stretch ends at 3.23 eV.", "At 633 nm, depending on the polarisation, it reflects 8% across c and 15% along c, a contrast of 7 points.", "Between 0.5 and 5 eV, a small sphere of it in water absorbs with its most prominent peak at 1.24 eV, where its cross-section for each volume is 86 μm² per μm³ and ε is −3.2 + 0.91i for the polarisation that absorbs most. The sphere's plasmon needs ε₁ near −3.5 and a small ε₂.", "From 1.13 eV to 1.35 eV the crystal is hyperbolic: ε₁ is negative for one polarisation and positive for another, and in both larger in size than ε₂. The loss matters least at 1.32 eV, where ε is −0.83 + 0.11i across c and 4.4 + 0.37i along c. Its lower end is set by the negative ε₁, and just beyond it ε is −5.4 + 5.7i across c. Its upper end is set by the negative ε₁, and just beyond it ε is −0.01 + 0.04i across c.", "The remaining notes are on the crystal's structure and ground state.", "The ground state's moments on protactinium are the spins alone, without the orbital moments that spin–orbit coupling brings. The real moments on protactinium, and their order, may be quite different, or they may vanish.", "The magnetic order is undecided, since the lowest states are too close to rank with confidence.", "r²SCAN puts the filled 5f levels of protactinium too high and the empty ones too low, which can close a gap, and then makes its magnetic order unreliable. Such salts are usually insulators, so the real crystal may well have a gap.", "Spin–orbit coupling takes the ground state's density of states at the Fermi level from 0.05 to 0.11 per eV per atom."]}, "run_times": {"this_property": ["r²SCAN+rVV10 single point with independent-particle optics (4 atoms, 400 k-points, 40 empty bands, k·p interpolation between the k-points, spin-polarised): 45 min on 4 vCPUs (Intel Xeon)."]}}